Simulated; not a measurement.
{"formula": "Mg2Ir2Si3", "space_group": "C2/m", "property": "orbital make-up of the electronic states", "method": {"name": "r²SCAN, with Löwdin's projections of the states", "program": "our DFT code", "known_error": "In our tests on 61 crystals, our DFT code and VASP agreed within 0.05 eV on a centre and 1 point on a share nine times in ten, but another choice of orbitals often changes a share by 10 to 60% of itself, and typically moves a centre by 0.1 eV, or by 0.3 for an early metal's d and 0.7 for a metal's p."}, "notes": ["Our DFT code projects the states on free atoms' orbitals, made orthogonal by Löwdin's method, and our own script averages over energy, so counts and shares are approximate.", "A shell's centre is the mean energy of the middle 80% of its filled states, over all its element's atoms, and its marks are the means around their 10% and 90% points. Its count includes its share of the bonds, so a formally empty shell has one too.", "Energies are from the Fermi level, and states are counted down to −12 eV, or −17 for Si 3p. A shell may have gaps between its marks, so its centre is a mean and needn't be a level. Weight in a distant band can pull a mark far out, and the centre too.", "Densities of states are of both spins, and are converged to about 5%, except beside narrow peaks and in dips. Those at the Fermi level are averaged over about 0.1 eV, so beside a steep edge they take in its tail.", "The rest of the states lies in shells that aren't named, such as most elements' outer s, or in no orbital, as between the atoms. Most metals' empty p shells aren't projected on, so their neighbours' counts and shares take in part of that weight.", "These states are calculated without spin–orbit coupling, which would split Ir 5d."], "structure": {"cell": {"a": 9.3, "b": 3.864, "c": 6.638, "beta": 114.01}, "sites": [["Mg", "4i", 0.3379, 0, 0.1983], ["Ir", "4i", 0.3712, 0, 0.7808], ["Si", "2a", 0, 0, 0], ["Si", "4i", 0.1257, 0, 0.4573]], "relaxed_in": "r²SCAN", "starting_structure": "a calculated one from the Alexandria database"}, "values": {"filled_shells": {"Ir 5d": {"electrons_per_atom": 8.3, "centre_eV": -3.77, "lower_mark_eV": -6.4, "upper_mark_eV": -1.7}, "Si 3p": {"electrons_per_atom": 3.0, "centre_eV": -4.6, "lower_mark_eV": -8.5, "upper_mark_eV": -1.2}}, "states_at_the_fermi_level_per_eV_per_atom": 0.24, "mean_states_per_eV_per_atom_in_ranges_from_the_fermi_level": {"−1.5 to 0 eV": 0.31, "−0.3 to 0 eV": 0.25, "0 to 0.3 eV": 0.24, "0 to 1.5 eV": 0.26}, "shares_at_the_fermi_level_percent": {"Si 3p": 37, "Ir 5d": 28, "the rest": 35}, "states_at_the_fermi_level_per_eV_per_atom_of_its_element": {"Ir 5d": 0.23, "Si 3p": 0.21}}, "ground_state": {"method": "r²SCAN", "program": "our DFT code", "energy_above_hull_meV_per_atom": 66, "magnetic_order": "none"}, "notes_on_the_results": {"notes": ["Within 1.5 eV of the Fermi level the density of states, per eV and atom and averaged over about 0.1 eV, is highest (0.41) at −1.10 eV. Within 1.5 eV of the Fermi level it is lowest (0.20) at +0.55 eV."]}, "run_times": {"this_property": ["Our DFT code, r²SCAN single point with density of states (7 atoms, 600 k-points, 3,971-point k-mesh for the density of states): 18 s on 16 vCPUs (AMD EPYC)."]}}